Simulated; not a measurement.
{"formula": "BaMnS3", "space_group": "P6_3/mmc", "property": "phonon spectrum", "method": {"name": "harmonic phonons by finite displacements in r²SCAN", "program": "Our DFT code for the forces and phonopy 4.13 for the interpolation, with our own scripts for the force constants and sums", "known_error": "In our tests of r²SCAN, 11 of 136 crystals with a measured structure had an imaginary mode, and in 7 crystals whose lowest mode was at 20i to 73i cm⁻¹, VASP's lay within 9 cm⁻¹ of it."}, "notes": ["The force constants are from frozen waves at 6 distinct wavevectors, on a superlattice that is at least 11 Å across. The softest waves were calculated again with more k-points.", "Its magnetic state has less symmetry than its space group, as has any distortion that comes with it, which can split modes, and where it makes two kinds of one named point, the softer is listed.", "The zone's boundary is listed only where a wave doubles the cell.", "A negative frequency is an imaginary one.", "The remaining notes are on the crystal's structure and ground state.", "r²SCAN can choose the wrong magnetic order, or give one to a crystal that really has none."], "caution": "Some of these results are doubtful; see the notes after them.", "values": {"has_imaginary_modes": true, "most_imaginary_frequency_cm-1": -37, "most_imaginary_at": "M", "highest_frequency_cm-1": 362, "optical_frequencies_at_gamma_cm-1": [44, 51, 66, 67, 80, 81, 81, 112, 156, 161, 179, 180, 194, 195, 210, 213, 218, 218, 221, 236, 275, 275, 287, 331, 331, 343, 358], "frequencies_at_zone_boundary_cm-1": {"M": [-37, 40, 44, 54, 58, 66, 81, 99, 113, 114, 143, 161, 164, 180, 184, 197, 200, 209, 213, 217, 221, 227, 234, 272, 283, 293, 323, 329, 331, 362], "A": [38, 38, 40, 40, 44, 44, 85, 85, 87, 87, 102, 102, 163, 163, 212, 212, 214, 214, 229, 229, 230, 230, 297, 297, 298, 298, 307, 307, 350, 350], "L": [41, 41, 59, 59, 72, 72, 85, 85, 112, 112, 132, 132, 155, 155, 206, 206, 220, 220, 230, 230, 242, 242, 293, 293, 298, 298, 304, 304, 324, 324]}, "dispersion_cm-1": {"(ζ, 0, 0)": {"ζ = 0": [0, 0, 0, 44, 51, 66, 67, 80, 81, 81, 112, 156, 161, 179, 180, 194, 195, 210, 213, 218, 218, 221, 236, 275, 275, 287, 331, 331, 343, 358], "ζ = 1/4*": [-20, 38, 39, 48, 56, 66, 68, 84, 98, 100, 127, 157, 162, 178, 187, 190, 201, 211, 213, 215, 219, 226, 234, 273, 282, 286, 326, 330, 346, 355], "ζ = 1/2": [-35, 40, 44, 54, 58, 66, 81, 99, 112, 114, 142, 157, 161, 179, 184, 197, 201, 210, 212, 218, 219, 228, 235, 271, 283, 293, 323, 328, 332, 362]}, "(ζ, ζ, 0)": {"ζ = 0": [0, 0, 0, 44, 51, 66, 67, 80, 81, 81, 112, 156, 161, 179, 180, 194, 195, 210, 213, 218, 218, 221, 236, 275, 275, 287, 331, 331, 343, 358], "ζ = 1/3*": [-40, 41, 43, 52, 72, 74, 93, 101, 102, 115, 145, 161, 163, 184, 186, 200, 200, 203, 213, 214, 228, 229, 229, 279, 281, 283, 321, 329, 349, 350], "ζ = 1/2": [-37, 40, 44, 54, 58, 66, 81, 99, 113, 114, 143, 161, 164, 180, 184, 197, 200, 209, 213, 217, 221, 227, 234, 272, 283, 293, 323, 329, 331, 362]}, "(0, 0, ζ)": {"ζ = 0": [0, 0, 0, 44, 51, 66, 67, 80, 81, 81, 112, 156, 161, 179, 180, 194, 195, 210, 213, 218, 218, 221, 236, 275, 275, 287, 331, 331, 343, 358], "ζ = 1/4*": [-19, -17, 36, 48, 62, 63, 78, 80, 89, 103, 110, 123, 125, 198, 201, 201, 202, 204, 219, 221, 226, 228, 272, 278, 278, 301, 321, 322, 340, 361], "ζ = 1/2": [38, 38, 40, 40, 44, 44, 85, 85, 87, 87, 102, 102, 163, 163, 212, 212, 214, 214, 229, 229, 230, 230, 297, 297, 298, 298, 307, 307, 350, 350]}}, "density_of_states": {"bin_width_cm-1": 20, "percent_of_modes": [0, 4, 9, 8, 7, 6, 5, 3, 2, 6, 12, 10, 2, 3, 8, 4, 7, 3, 0], "percent_imaginary": 0.5}, "mean_frequency_cm-1": null, "zero_point_energy_meV_per_atom": null, "vibrational_entropy_J_per_K_mol_atoms": null, "isochoric_heat_capacity_J_per_K_mol_atoms": null}, "structure": {"cell": {"a": 6.7, "c": 5.747}, "sites": [["Ba", "2c", "1/3", "2/3", 0.25], ["Mn", "2a", 0, 0, 0], ["S", "6h", 0.8404, 0.6808, 0.25]], "relaxed_in": "r²SCAN", "starting_structure": "a calculated one, made by putting other elements into a structure from the Materials Project or the Crystallography Open Database and relaxing it with the learned potential PET-OMat"}, "ground_state": {"method": "r²SCAN", "program": "our DFT code", "energy_above_hull_meV_per_atom": 5, "magnetic_order": "antiferromagnetic"}, "notes_on_the_results": {"notes": ["With so small a gap the electrons are smeared by 0.15 eV, as a metal's are, which can put some of them across it.", "The band gap in r²SCAN is too small for Born charges, so the LO–TO splitting is left out near Γ, and the top of each band of modes may be too low. So may the highest frequency, and any gap between the bands may be too wide or not be real.", "There are imaginary modes at 2 of the 6 wavevectors that were calculated. The lowest calculated mode is 37i cm⁻¹ at M. It has 68% of its kinetic energy on S and 31% on Mn, and moves the atoms mostly along c. S moves furthest. So the crystal would distort at 0 K, unless zero-point motion prevents it. Heat can make such a structure stable, which harmonic phonons can't show.", "The sums over the modes don't count as values, since they need every mode to be real. With every imaginary mode, which is 0.6% of all, taken as a real one of the same size, the sums over the zone give a mean frequency of 182 cm⁻¹, a zero-point energy of 33.8 meV per atom, and at 298 K an entropy of 34.2 and a heat capacity of 23.1 J/(K·mol of atoms).", "The forces are those of its calculated antiferromagnetic order at 0 K.", "The dispersion's lines are in the reciprocal axes of the conventional cell, and run from Γ up to the wave that doubles the primitive cell. A point with * is interpolated, which is least sure for the lowest branches, and can make a real mode imaginary. A mode with * that lies below the lowest calculated one may be the interpolation's own error. The moments make some equivalent directions unlike. Each line is only one of those, and its indices don't say which. Without the LO–TO splitting, its longitudinal modes may be too low at ζ = 0, and any interpolated point is less sure.", "The remaining notes are on the crystal's structure and ground state.", "The crystal lies 5 meV per atom above another structure of this formula, one from OQMD in space group Pnma.", "Calculated moments can open a gap as narrow as this crystal's in one that is really a metal, as r²SCAN's do in TaSe₂, though a real gap may also be wider."]}, "run_times": {"this_property": ["Our DFT code, r²SCAN single point, 66 runs (spin-polarised): from 18 s (20 atoms, 128 k-points) to 3.2 min (40 atoms, 180 k-points) on 16 vCPUs (AMD EPYC), summing to 85 min.", "phonopy, phonon spectrum and thermal properties from given force constants (10 atoms): 2 s on 4 vCPUs (Intel Xeon).", "phonopy, phonon density of states from given force constants (10 atoms): 2 s on 4 vCPUs (Intel Xeon).", "phonopy, phonon dispersion from given force constants (10 atoms): 2 s on 4 vCPUs (Intel Xeon).", "Together these used 23 vCPU-hours."]}}